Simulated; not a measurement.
{"formula": "Sr3Mg3Sn8", "space_group": "Immm", "property": "electric field gradients and quadrupole couplings", "method": {"name": "r²SCAN", "program": "dft", "known_error": "In our tests on 74 crystals, 83 quadrupole couplings of various elements lay typically 10% from the measured ones, and within 25% four times in five, though small ones can be far off."}, "notes": ["The gradients are for atoms at rest. Vzz is the tensor's principal value of largest size. A coupling is the size of eQVzz/h, for the isotope's tabulated quadrupole moment Q (Stone, IAEA, INDC(NDS)-0833, 2021). A site's number counts its element's sites in the structure's order.", "Spin–orbit coupling is left out, which can move the gradients at and beside Sn. In our tests it moved some heavy elements' by next to nothing, and Bi's in Bi₂Se₃ by over half.", "The remaining notes are on the crystal's structure and ground state.", "r²SCAN puts grey tin, the reference for Sn, about 0.1 eV per atom too far below white tin, the metal (against the real difference in Mehl et al., arXiv:2010.07168). So a metal's formation energy can be about 0.1 eV too high for each Sn atom, as our fit to measured intermetallics also finds, with a wide scatter. That changes its energy above the hull only where elemental Sn is a competing phase."], "caution": "Some of these results are doubtful; see the notes after them.", "structure": {"cell": {"a": 4.495, "b": 11.629, "c": 15.639}, "sites": [["Sr", "2a", 0, 0, 0], ["Sr", "4i", 0, 0, 0.2929], ["Mg", "2d", 0.5, 0, 0.5], ["Mg", "4h", 0, 0.2026, 0.5], ["Sn", "8l", 0, 0.3043, 0.1342], ["Sn", "8l", 0, 0.3618, 0.3487]], "relaxed_in": "r²SCAN", "starting_structure": "a calculated one from the Alexandria database"}, "values": {"sites": {"Sr1": {"Vzz_1e21_V_per_m2": -2.45, "asymmetry": 0.04, "isotope": "87Sr", "quadrupole_coupling_size_MHz": 18.0, "highest_NQR_line_MHz": 3.01}, "Sr2": {"Vzz_1e21_V_per_m2": -2.34, "asymmetry": 0.07, "isotope": "87Sr", "quadrupole_coupling_size_MHz": 17.3, "highest_NQR_line_MHz": 2.88}, "Mg1": {"Vzz_1e21_V_per_m2": -0.23, "asymmetry": 0.57, "Vzz_axis": "along b", "isotope": "25Mg", "quadrupole_coupling_size_MHz": 1.12, "highest_NQR_line_MHz": 0.319}, "Mg2": {"Vzz_1e21_V_per_m2": -0.06, "asymmetry": 0.12, "Vzz_axis": "along a", "isotope": "25Mg", "quadrupole_coupling_size_MHz": 0.273, "highest_NQR_line_MHz": 0.082}, "Sn1": {"Vzz_1e21_V_per_m2": -6.07, "asymmetry": 0.68}, "Sn2": {"Vzz_1e21_V_per_m2": 10.2, "asymmetry": 1.0}}}, "ground_state": {"method": "r²SCAN", "program": "dft", "energy_above_hull_meV_per_atom": 129, "magnetic_order": "none"}, "notes_on_the_results": {"notes": ["At Mg2, a coarser mesh of k-points changes the gradient by 33%.", "At Sr1, Sr2, Sn1 and Sn2, a coarser mesh of k-points may change the gradient by up to a quarter, or by 0.04 × 10²¹ V/m² where it is small.", "Where the asymmetry is near 1, Vzz's sign and axis say little."]}, "run_times": {"this_property": ["r²SCAN single point with electric field gradients, 2 runs (14 atoms): 12 s (288 k-points) and 46 s (576 k-points) on 16 vCPUs."]}}